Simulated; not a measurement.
{"formula": "SrFe2OSe2", "space_group": "Pmmn", "property": "magnetic ground state among collinear orders", "method": {"name": "r²SCAN", "program": "dft", "known_error": "On insulators without a U in our tests, it told rightly whether a magnet has a net moment or is an antiferromagnet in 124 of 135, missed measured ordered moments by 0.4 μB on average, and gave an order to 9 of 22 that really have none. Its competing phases and elements may have used one too. Put on one zero, their energies agreed within 0.13 meV per atom in nine of ten, but about one magnetic run in fifty ended in another state."}, "notes": ["The moments are spins alone, and a site's is that within a sphere whose radius is about 0.4 of its atom's shortest bond.", "r²SCAN puts the magnetic metals Cr, Fe and Co too low in energy beside many of their compounds, so this crystal's energy above the hull may be too high."], "caution": "Some of these results are doubtful; see the notes after them.", "values": {"magnetic_order": "antiferromagnetic", "kind_of_order_is_decided_in_this_method": true, "net_moment_μB_per_formula_unit": 0.0, "site_moments_μB": {"Fe": [2.97, -2.97], "Se": [0.04, -0.04]}, "list_of_orders": [{"order": "spins opposed in none of the Fe–Fe pairs at 2.75 Å, all at 3.47 Å, all at 6.05 Å and all at 6.67 Å", "energy_meV_per_magnetic_atom": -62}, {"order": "spins opposed in none of the Fe–Fe pairs at 2.75 Å, all at 3.47 Å, all at 6.05 Å and none at 6.67 Å", "energy_meV_per_magnetic_atom": -62}, {"order": "the ground state's order (spins opposed in half of the Fe–Fe pairs at 2.75 Å, all at 3.47 Å, all at 6.05 Å and none at 6.67 Å)", "energy_meV_per_magnetic_atom": -28}, {"order": "spins opposed in half of the Fe–Fe pairs at 2.75 Å, all at 3.47 Å, none at 6.05 Å and none at 6.67 Å", "energy_meV_per_magnetic_atom": -27}, {"order": "parallel spins", "energy_meV_per_magnetic_atom": 0}, {"order": "spins opposed in all of the Fe–Fe pairs at 2.75 Å, all at 3.47 Å, all at 6.05 Å and none at 6.67 Å", "energy_meV_per_magnetic_atom": 55}]}, "structure": {"origin_choice": 2, "cell": {"a": 3.979, "b": 9.507, "c": 6.578}, "sites": [["Sr", "2a", 0.25, 0.25, 0.0215], ["Fe", "4e", 0.25, 0.5758, 0.6115], ["O", "2b", 0.25, 0.75, 0.7452], ["Se", "4e", 0.25, 0.5511, 0.2453]], "relaxed_in": "r²SCAN", "starting_structure": "a calculated one from the Materials Project"}, "ground_state": {"method": "r²SCAN", "program": "dft", "energy_above_hull_meV_per_atom": 29}, "notes_on_the_results": {"notes": ["By their coarse meshes of k-points, the list's energies can be several meV off.", "Spins are opposed in half of the Fe–Fe pairs at 2.86 Å and in all at 3.31 Å.", "This is the lowest state found from 18 collinear starts. The list's distances and energies, per Fe, are from rougher runs with fewer k-points, on the structure relaxed from parallel spins. With the two compared states relaxed and with the full k-points, this state lies 78 meV per Fe below parallel spins. The order that is lowest in the list has no final run to set against this one, so the pattern of the opposed spins is in doubt. The list leaves out further states, from −24 up. In the list, the state at 0 is a metal.", "In its magnetic order, a distortion strains the crystal by up to 1.5% and shifts atoms by up to 0.08 Å, which is averaged out in the structure that is given.", "Without a U, the gap in r²SCAN of a compound with moments on an open d shell can be several times too narrow."]}}